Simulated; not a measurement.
{"formula": "CaSnVO5", "space_group": "C2/c", "property": "band gap", "method": {"name": "HSE06, without phonons or spin–orbit coupling, but for the values that name the coupling", "program": "dft", "known_error": "In our tests on seven magnetic oxides of Ti or V, HSE06's gap was 0.9 to 2.2 eV wider than the measured one."}, "notes": ["HSE06's band edges were sought on its k-mesh, at points where the ground state's bands lie at or near their edges, and where its own levels pointed to a narrower gap. So a place that symmetry doesn't fix is usually taken from those bands, and is only rough.", "Excitations within a partly filled d shell can absorb light far below this gap.", "That is with the moments along c, and is only an estimate, since a magnet's band edges may be other states in the two methods.", "Coordinates of k are in the reciprocal axes of the conventional cell.", "The remaining notes are on the crystal's structure and ground state.", "r²SCAN+U can choose the wrong magnetic order, or give one to a crystal that really has none.", "A U can give moments to a compound with one d electron that really has none, as it does the metal SrVO₃, and VO₂, whose ions really pair."], "structure": {"cell": {"a": 6.693, "b": 9.251, "c": 7.298, "beta": 112.14}, "sites": [["Ca", "4e", 0, 0.3305, 0.25], ["Sn", "4a", 0, 0, 0], ["V", "4e", 0, 0.6768, 0.25], ["O", "4e", 0, 0.0856, 0.25], ["O", "8f", 0.111, 0.2045, 0.6177], ["O", "8f", 0.1743, 0.4462, 0.9252]], "relaxed_in": "r²SCAN+U (U = 1 eV on V)", "starting_structure": "a calculated one from the Alexandria database"}, "values": {"band_gap_eV": 2.84, "gap_type": "indirect", "valence_top_at": "near k = (0.41, 0.03, −0.3)", "conduction_bottom_at": "zone-boundary point k = (0, 0, 0.5)", "least_direct_gap_eV": 2.92, "least_direct_gap_at": "zone-boundary point k = (0, 0, 0.5)", "band_gap_with_spin_orbit_eV": 2.84, "sizes_of_the_largest_moments_within_atomic_spheres_μB": {"V": 0.72}}, "ground_state": {"method": "r²SCAN+U", "program": "dft", "energy_above_hull_meV_per_atom": 52, "band_gap_eV": 1.21, "band_gap_with_spin_orbit_eV": 1.2, "magnetic_order": "antiferromagnetic"}, "notes_on_the_results": {"notes": ["Spin–orbit coupling doesn't change the gap in r²SCAN+U on this structure, and so is taken not to change HSE06's."]}, "run_times": {"this_property": ["HSE06 single point with band energies (16 atoms, 45 k-points, bands at 6 k-points, spin-polarised): 81 s on 16 vCPUs (AMD EPYC)."]}}